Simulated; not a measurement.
{"formula": "CsRuInH6", "space_group": "P312", "property": "refractive index and optical absorption", "method": {"name": "r²SCAN by independent particles, moved to HSE06's gap, without excitons, local fields, phonons or spin–orbit coupling", "program": "dft", "known_error": "In our tests on 54 crystals with direct gaps over 1.2 eV, it missed the refractive index measured below the gap by 3% on average, while Abbe numbers were about a quarter too high, and absorption near the edge was often only half the measured."}, "notes": ["If this gap lies between the filled and the empty d levels of Ru, excitations within that shell can absorb light far below it.", "The onsets share the error of HSE06's gap. In our tests on 13 compounds of Ru, Rh or Os without moments, to which it gave under 2.3 eV, HSE06's gap was always wider than the measured one, by 0.35 eV on average.", "Coordinates of k are in the reciprocal axes of the conventional cell.", "The remaining notes are on the crystal's structure and ground state.", "The gap in r²SCAN is typically 20 to 30% too narrow, by our tests."], "caution": "Some of these results are doubtful; see the notes after them.", "values": {"refractive_index_at_long_wavelengths": 2.05, "electronic_permittivity": 4.19, "refractive_index_at_589_nm": 2.13, "refractive_index_at_589_nm_by_polarisation": {"across c": 2.2, "along c": 1.96}, "birefringence_at_long_wavelengths": 0.193, "birefringence_at_589_nm": 0.242, "abbe_number": 17, "onset_of_direct_absorption_at_1_per_μm_eV": 3.35, "onset_above_band_gap_eV": 0.02, "onset_of_direct_absorption_at_10_per_μm_eV": 3.75, "direct_absorption_at_589_nm_per_μm": 0, "efficiency_of_an_ideal_solar_cell_0.5_μm_thick_by_direct_absorption_percent": 1.9}, "structure": {"cell": {"a": 4.726, "c": 6.773}, "sites": [["Cs", "1a", 0, 0, 0], ["Ru", "1d", "1/3", "2/3", 0.5], ["In", "1f", "2/3", "1/3", 0.5], ["H", "6l", 0.0839, 0.3759, 0.3407]], "relaxed_in": "r²SCAN", "starting_structure": "a calculated one from the Alexandria database"}, "ground_state": {"method": "r²SCAN", "program": "dft", "energy_above_hull_meV_per_atom": 12, "magnetic_order": "none"}, "notes_on_the_results": {"notes": ["Every transition is moved up by 0.88 eV, which makes the least direct gap 3.35 eV, as in HSE06. That is also its band gap, to within 0.02 eV.", "The transition across r²SCAN's least direct gap, at a point near k = (0.33, 0.33, 0.33), is weak: its Kane energy 2|p|²/m is 0.58 eV, as a mean over polarisations (0.87 across c and 0.00 along c). The first transition at that point whose mean Kane energy is 1 eV or more lies 1.71 eV higher.", "Some polarisation reaches 1 per μm at 3.35 eV, and at 3.69 eV all of them do, a spread of 0.33 eV. By axis, it is first reached at 3.35 eV across c and 3.69 eV along c.", "Up to 10 eV, the mean ε₂, smoothed by 0.1 eV, has 5 peaks, of which the lowest in energy and the most prominent are 1.4 at 4.4 eV, 5.7 at 5.3 eV, 5.1 at 6.9 eV and 5.2 at 8.2 eV.", "Spin–orbit coupling, which is left out, narrows the least direct gap by 0.13 eV, and may move the onsets by as much."]}, "run_times": {"this_property": ["HSE06 single point with band energies (9 atoms, 81 k-points, bands at 6 k-points): 8 s on 16 vCPUs (AMD EPYC).", "r²SCAN single point with independent-particle optics (9 atoms, 144 k-points, 56 bands, k·p interpolation between the k-points): 22 s on 4 vCPUs (AMD EPYC).", "r²SCAN single point with independent-particle optics (9 atoms, 144 k-points, 1 k-point for the optics, 19 empty bands): 7 s on 4 vCPUs (AMD EPYC).", "Together these used 4.1 vCPU-minutes."]}}